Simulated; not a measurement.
{"formula": "LaV(PO4)2", "space_group": "C2/m", "property": "magnetocrystalline anisotropy and orbital moments", "method": {"name": "r²SCAN with spin–orbit coupling, in the projected form, by second variation", "program": "dft", "known_error": "Our tests hardly cover such a crystal, and so don't give its error. r²SCAN has no unique form for spins that can tilt. On 60 random magnets with small cells, in the DFT code but with older PAW data and coarser k-meshes, the spin–orbit part in its multicollinear form, which we trust less, differed from the projected form's by a median of 21%, and had the other sign for 6. In the projected form, second variation came within 10% of self-consistent runs for 56 of the 58 of those that had both."}, "notes": ["Spin–orbit coupling is added to the collinear state by second variation. In r²SCAN the spin moments within atomic spheres are V ±1.52 μB. This calculation leaves out the U, so its moments and gap differ from the ground state's. Without spin–orbit coupling, and on a rough k-mesh, the gap is about 1.0 eV.", "The remaining notes are on the crystal's structure and ground state.", "In our tests on oxides, the gap in r²SCAN with a U missed measured ones by 0.5 eV on average, and was about as often too wide as too narrow.", "r²SCAN+U can choose the wrong magnetic order, or give one to a crystal that really has none.", "With a U, an order of the d orbitals can distort a crystal far more than it really does."], "caution": "Some of these results are doubtful; see the notes after them.", "values": {"anisotropy_constant_MJ_per_m3": 0.018, "anisotropy_energy_meV_per_magnetic_atom": 0.017, "easy_axis": "[0.11 0 1]", "hard_axis": "[1 0 −0.17]", "direction_is_clear_of_the_known_error": false, "orbital_moments_μB": {"spins along [0.11 0 1]": {"V": -0.038}, "spins along b": {"V": -0.036}}}, "structure": {"cell": {"a": 8.865, "b": 5.116, "c": 6.794, "beta": 90.98}, "sites": [["La", "2a", 0, 0, 0], ["V", "2c", 0, 0, 0.5], ["P", "4i", 0.3337, 0, 0.2365], ["O", "4i", 0.1713, 0, 0.3073], ["O", "4i", 0.3324, 0, 0.0118], ["O", "8j", 0.0816, 0.2548, 0.6919]], "relaxed_in": "r²SCAN+U (U = 1 eV on V)", "starting_structure": "a calculated one from the Alexandria database"}, "ground_state": {"method": "r²SCAN+U", "program": "dft", "energy_above_hull_meV_per_atom": 44, "magnetic_order": "antiferromagnetic"}, "notes_on_the_results": {"notes": ["In the calculated order, spins are opposed in 2/3 of the V–V pairs at 5.12 Å and in all at 6.79 Å. The real crystal's pattern can be another.", "These values may be far off, even in sign, since it is an insulator whose V has 2 of one spin's d orbitals, and none of the other's, over 80% full.", "The easiest direction comes out as [0.11 0 1]. Spins along b cost 0.0175 meV per magnetic atom more, and along [1 0 −0.17], the hardest, 0.1334. The barrier between the first two is K = 0.0182 MJ/m³. K is less than semilocal functionals usually miss by in an insulator, so which direction is easier isn't settled.", "In meV per magnetic atom, the energy along b less that along [0.11 0 1] is made of +0.0177 from spin–orbit coupling in second variation and −0.0003 from the dipolar fields between the atoms (without a sample's shape). Half the change in each element's spin–orbit energy is La +0.0001, V +0.0188, P −0.0008, O −0.0004. That splits what two elements cause together equally between them, and would add up to the first part if second order were exact.", "Orbital moments are means over a site's atoms, projected on orthogonalised (Löwdin) atomic orbitals, in second variation, and positive where parallel to the atom's spin.", "The dipolar part is summed over the spin density of the run without spin–orbit coupling. It leaves out each atom's field on itself, taking an atom to be all the points that lie nearest to it. With touching spheres as the atoms, it would be −0.0031 meV per magnetic atom, in place of −0.0003.", "In its projected form, r²SCAN sees the spin density only along the direction that is being tested, so a tilt of the spins away from that direction has no exchange field.", "The finest k-mesh has 432 points, with a smearing of 0.05 eV. The directions are compared by their free energies at that smearing. The PAW data and the cutoff, of 594 eV, are the defaults of the DFT code.", "The anisotropy is for 0 K, and includes the dipolar energy. We haven't tested the orbital moments against measurements. The anisotropy belongs to the distorted crystal, and can be quite different in space group P-3m1, with which the relaxation began.", "The remaining notes are on the crystal's structure and ground state.", "The crystal's relaxation began in space group P-3m1 with 12 atoms in the primitive cell, and didn't keep that symmetry."]}, "run_times": {"this_property": ["r²SCAN single point, 2 runs (24 atoms, spin-polarised): 34 s (36 k-points) and 43 s (54 k-points) on 4 vCPUs (Intel Xeon).", "NumPy and SciPy, dipolar sum over the spin density: 18 s on 4 vCPUs (Intel Xeon).", "r²SCAN single point with force-theorem magnetic anisotropy, continued from the converged state, 2 runs (24 atoms, 54 k-points, spin-polarised): 1.7 min and 6.0 min (432-point k-mesh for the non-self-consistent bands) on 4 vCPUs (Intel Xeon).", "Together these used 37 vCPU-minutes."]}}